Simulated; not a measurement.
{"property": "core-level binding energies and their shifts (XPS)", "surface": "α-cristobalite SiO₂(101) with 4.9 single silanols per nm²", "species": "What this step leaves on the surface.", "step": "Oxidant's insertion, on α-cristobalite SiO₂(101) with 4.9 single silanols per nm²: first Sn(NMe₂)₄ binds at O–H and loses NMe₂ as HNMe₂; and in this step O₃ enters a C–H bond of the grafted group's NMe₂", "equation": "O–Sn(NMe₂)₃* + O₃ → O–Sn(NMe₂)₂(NMeCH₂–OOOH)*", "notation": "A star marks what is bound to the surface. The atoms before a grafted atom count the surface's hydrogens that its ligands have taken, and it may be bonded to more. NMe₂ is dimethylamido.", "molecules": ["Sn(NMe₂)₄, tetrakis(dimethylamido)tin (TDMASn)", "O₃, ozone"], "structure_from": "r²SCAN+rVV10 in our DFT code relaxed it, after a search with a learned potential. In that functional the step's energy is -2.76 eV, where a negative one is downhill. That doesn't show that the step occurs, and the product may have lower forms.", "series": ["Core levels after a step on several surfaces: first Sn(NMe₂)₄ binds at X–H and loses NMe₂ as HNMe₂; and in this step O₃ enters a C–H bond of the grafted group's NMe₂, changing the surface", "Core levels after a step on α-cristobalite SiO₂(101) with 4.9 single silanols per nm²: first M(NMe₂)₄ binds at O–H and loses NMe₂ as HNMe₂; and in this step O₃ enters a C–H bond of the grafted group's NMe₂, changing the central atom M"], "slab": "The slab was cut from the bulk crystal, with two sheets of tetrahedra. Its lowest layers are held at the bulk's places, and their cut bonds are capped with H. Its top was annealed with the learned potential PET-MAD-S 1.6, and r²SCAN+rVV10 then chose among several forms. Here its cell has 67 O, 32 Si, 33 H, Sn, 6 C and 3 N in all, on 1.63 nm², which makes 0.61 of the added species per nm².", "definition": "A binding energy is the energy that takes one electron out of that atom's core shell, with the other electrons relaxed and the nuclei held, as in the main line of an X-ray photoelectron spectrum (XPS). It counts from the clean face's vacuum level, with the substrate's own lines held where they are on the clean face, as spectra are aligned in practice. A measured spectrum counts from the sample's Fermi level, and so lies several eV lower, so it's the distances between the lines here, the substrate's included, that compare with one. A shift is this line less the other, so that a positive one is a higher binding energy. Its initial-state part is the change in the depth of the shell's Kohn–Sham level without a hole, and its final-state part is the rest, which is negative where the hole is better screened. Satellites, multiplets and vibrations are left out.", "method": "Plane-wave PAW DFT in VASP 6.6.1, in r²SCAN, HSE06 and PBEsol, all on that one structure, with a cutoff of 450 eV, real-space projectors, Gaussian smearing of 0.05 eV, the Γ point, and the Coulomb kernel cut off across the vacuum. The PAW files are O, Si_GW, H, Sn_d, C and N_GW. Each energy is the difference of two self-consistent total energies, with and without the hole (ΔSCF). The hole is spherical and has no spin, and the rest of the core is frozen. The runs have no spin. The electron leaves the slab. Our own classical correction turns the thin slab, with a hole in every cell, into a thick solid with one hole. It treats the hole as a charge in a layered dielectric (after Komsa and Pasquarello, Phys. Rev. Lett. 110, 095505, 2013), whose permittivity is the slab's own answer to a field in r²SCAN. With a hole the bands' fillings are held, with few or no empty bands, so VASP's warnings of too few bands and of their order are expected. The energy is minimised until a step gains under 3 meV, or for at most 16 steps (twice, if those still gain over 30), in PBEsol from the ground state's orbitals, and then in each other functional from the last one's. That aims at the state which grows out of the ground state, though where the hole pulls an empty level down, electrons can drift into it. Charges are Bader's, from critic2, and count the hole's own. They're only a rough guide to a shift, since a hole makes its atom's basin swell, and the border between two atoms of one element moves easily. So a species' gain of Bader electrons overstates what the hole draws from the slab, most of all where its atom is bonded to the surface. A bond here is a distance within about 0.4 Å of the sum of two covalent radii.", "scale": "The calculation gives only differences, so each functional is made to match one measured line of each element, which no shift depends on: Sn 3d5/2 at 484.9 eV from the Fermi level in white tin (as given by the X-Ray Data Booklet), with HSE06 made to match r²SCAN on SnMe4 gas instead; O 1s at 539.9 eV in H2O gas (as given by Ozaki et al., 2016); N 1s at 405.52 eV in NH3 gas (as given by Jana and Herbert, 2023); C 1s at 290.84 eV in CH4 gas (as given by Wang and Chong, 2025); Si 2p3/2 at 107.1 eV in SiH4 gas (our estimate from the 107.3 eV that Ozaki et al., 2016 give for Si 2p, which we take for the doublet's centre). ", "known_errors": "Our lab check was on OH, water and small molecules on oxides, half of them on TiO₂. r²SCAN missed 14 measured shifts between two lines of one element in one sample by 0.30 eV on average, or 11% of their mean size (HSE06 by 0.31 eV and PBEsol by 0.29 eV), and by 1.1 at most, and had the right sign in 14 of the 14 of 0.2 eV or more. It missed 4 distances between lines of unlike elements by 0.34 eV on average, or 0.16% (HSE06 by 0.26 eV and PBEsol by 0.53 eV), and by 0.5 at most. That met our own marks. It had no case like this one, with such a species on this sort of substrate, so these values' errors may be larger. The scale of Sn is set in a metallic crystal, and carries over to other materials less well. On such scales r²SCAN's binding energies of gases were off from measurements by -0.1 to +0.1 eV for Sn, -1.2 to -0.3 eV for Ti, -1.1 to -0.3 eV for Cr, +0.3 to +0.4 eV for Fe and +0.2 to +0.9 eV for Co (at most 0.3%), and no other element was tested. A distance between such a line and another element's has that error too, and shifts between like compounds should be surer. On the molecules by which we chose the PAW files, r²SCAN's shifts differed on average from those of all-electron PySCF, whose whole core relaxes, by 0.03 eV for Sn (1%; 5 molecules; 0.17 eV in the final-state part alone), 0.03 eV for O (2%; 8 molecules; 0.05 eV in the final-state part alone), 0.04 eV for N (1%; 8 molecules; 0.02 eV in the final-state part alone), 0.05 eV for C (1%; 10 molecules; 0.03 eV in the final-state part alone) and 0.18 eV for Si (7%; 6 molecules; 0.11 eV in the final-state part alone). In tests on a few insulators and semiconductors, a line moved by 0.03 eV on average and 0.16 at most with the holes twice as far apart, at the same coverage (21 holes, in PBEsol); by 0.03 eV on average and 0.10 at most with a thicker slab (9 holes, in PBEsol); by 0.01 eV on average and 0.08 at most with a finer k-mesh (15 holes, in PBEsol); by 0.03 eV on average and 0.13 at most with a cutoff of 600 eV and exact projectors (9 holes, in r²SCAN). Between our thin slabs of one compound, the distance of the substrate's own lines from each other varies by up to about 0.4 eV (0.7 in SrTiO₃). No shift of a surface species from a free molecule was checked against measurements, and such a one also has the error of the face's vacuum level. The lines are for this coverage, and include the field of the species in the other cells. In three PBEsol tests outside metals, a quarter of the coverage moved a line by 0.14 to 0.37 eV, or 14 to 27% of the species' change to the vacuum level. A line also depends on its structure: bonds 0.02 Å shorter moved one molecule's Hf 4f by 0.22 eV.", "substrate": {"about": "Its own lines are of a hole on one atom near the clean slab's middle, which is only 4 Å under its outermost atoms, moved by their initial-state shifts to the mean of that element's atoms there.", "binding_energy_eV": {"Si 2p3/2": {"r²SCAN": 108.64, "HSE06": 108.69, "PBEsol": 108.4}, "O 1s": {"r²SCAN": 537.97, "HSE06": 537.95, "PBEsol": 537.94}}, "electronic_permittivity_in_the_slab's_middle_in_r²SCAN": 2.2, "change_of_the_vacuum_level_from_the_clean_face's_in_r²SCAN_eV": -1.02}, "lines": [{"line": "Sn 3d5/2", "atom": "Sn1", "which_is": "Sn in C6H18N3O3Sn, bonded to 3 N, and to O of the surface", "atoms_like_it_with_itself": 1, "bond_lengths_ang": {"N": [2.04, 2.04, 2.05], "surface O": [1.95]}, "height_over_the_clean_face's_outermost_heavy_atom_ang": 1.6, "binding_energy_eV": {"r²SCAN": 492.81, "HSE06": 492.96, "PBEsol": 492.6}, "shifts": [{"from": "free Sn(NMe2)4's Sn bonded to 4 N", "eV": {"r²SCAN": 1.33, "HSE06": 1.38, "PBEsol": 1.27}, "initial-state_part_in_r²SCAN_eV": 1.82, "final-state_part_in_r²SCAN_eV": -0.49}], "in_r²SCAN": {"bader_charge_without_and_with_the_hole_e": [2.17, 2.39], "species'_gain_of_bader_electrons_with_the_hole": 0.17, "correction_for_the_hole's_images_already_included_eV": 2.22}}, {"line": "O 1s", "atom": "O2", "which_is": "O in C6H18N3O3Sn, bonded to 2 O", "atoms_like_it_with_itself": 1, "bond_lengths_ang": {"O": [1.42, 1.45]}, "height_over_the_clean_face's_outermost_heavy_atom_ang": 1.0, "doubt": "Its energy was slow to settle, probably as electrons drifted into a level that the hole pulls down. So every functional's value may include some or all of that transfer, and a measured line may be split, or lie higher. ", "binding_energy_eV": {"r²SCAN": 540.89, "HSE06": 541.09, "PBEsol": 540.97}, "shifts": [{"from": "the substrate's own line", "eV": {"r²SCAN": 2.92, "HSE06": 3.14, "PBEsol": 3.03}, "initial-state_part_in_r²SCAN_eV": 3.42, "final-state_part_in_r²SCAN_eV": -0.5}, {"from": "free O3's O bonded to 2 O", "eV": {"r²SCAN": -6.41, "HSE06": -6.43, "PBEsol": -6.28}, "initial-state_part_in_r²SCAN_eV": -4.18, "final-state_part_in_r²SCAN_eV": -2.23}], "in_r²SCAN": {"bader_charge_without_and_with_the_hole_e": [-0.09, 0.0], "species'_gain_of_bader_electrons_with_the_hole": 0.1, "correction_for_the_hole's_images_already_included_eV": 2.21}}, {"line": "N 1s", "atom": "N3", "which_is": "N in C6H18N3O3Sn, bonded to 2 C and Sn", "atoms_like_it_with_itself": 3, "bond_lengths_ang": {"C": [1.46, 1.47], "Sn": [2.05]}, "hydrogen_bonds": ["accepted from O, 1.66 Å from the H"], "height_over_the_clean_face's_outermost_heavy_atom_ang": 1.9, "binding_energy_eV": {"r²SCAN": 404.54, "HSE06": 404.62, "PBEsol": 404.7}, "shifts": [{"from": "free Sn(NMe2)4's N bonded to 2 C and Sn", "eV": {"r²SCAN": 1.16, "HSE06": 1.18, "PBEsol": 1.16}, "initial-state_part_in_r²SCAN_eV": 1.71, "final-state_part_in_r²SCAN_eV": -0.55}], "in_r²SCAN": {"bader_charge_without_and_with_the_hole_e": [-1.28, -1.19], "species'_gain_of_bader_electrons_with_the_hole": 0.14, "range_of_the_like_atoms'_initial-state_shifts_from_this_one_eV": [-0.06, 0.08], "correction_for_the_hole's_images_already_included_eV": 2.25}}, {"line": "C 1s", "atom": "C4", "which_is": "C in C6H18N3O3Sn, bonded to 3 H and N", "atoms_like_it_with_itself": 5, "bond_lengths_ang": {"H": [1.09, 1.09, 1.1], "N": [1.47]}, "height_over_the_clean_face's_outermost_heavy_atom_ang": 1.6, "binding_energy_eV": {"r²SCAN": 291.37, "HSE06": 291.41, "PBEsol": 291.29}, "shifts": [{"from": "free Sn(NMe2)4's C bonded to 3 H and N", "eV": {"r²SCAN": 0.4, "HSE06": 0.43, "PBEsol": 0.35}, "initial-state_part_in_r²SCAN_eV": 1.1, "final-state_part_in_r²SCAN_eV": -0.7}], "in_r²SCAN": {"bader_charge_without_and_with_the_hole_e": [0.34, -0.78], "species'_gain_of_bader_electrons_with_the_hole": 0.07, "range_of_the_like_atoms'_initial-state_shifts_from_this_one_eV": [-0.31, 0.23], "correction_for_the_hole's_images_already_included_eV": 2.21}}, {"line": "O 1s", "atom": "O5", "which_is": "O in C6H18N3O3Sn, bonded to O and C", "atoms_like_it_with_itself": 1, "bond_lengths_ang": {"O": [1.45], "C": [1.46]}, "hydrogen_bonds": ["accepted from O, 2.13 Å from the H"], "height_over_the_clean_face's_outermost_heavy_atom_ang": 1.6, "doubt": "Its energy was slow to settle, probably as electrons drifted into a level that the hole pulls down. So every functional's value may include some or all of that transfer, and a measured line may be split, or lie higher. ", "binding_energy_eV": {"r²SCAN": 539.28, "HSE06": 539.45, "PBEsol": 539.28}, "shifts": [{"from": "the substrate's own line", "eV": {"r²SCAN": 1.31, "HSE06": 1.5, "PBEsol": 1.34}, "initial-state_part_in_r²SCAN_eV": 2.05, "final-state_part_in_r²SCAN_eV": -0.74}, {"from": "free O3's O bonded to O", "eV": {"r²SCAN": -2.47, "HSE06": -2.3, "PBEsol": -2.49}, "initial-state_part_in_r²SCAN_eV": -0.53, "final-state_part_in_r²SCAN_eV": -1.94}], "in_r²SCAN": {"bader_charge_without_and_with_the_hole_e": [-0.57, -0.33], "species'_gain_of_bader_electrons_with_the_hole": 0.09, "correction_for_the_hole's_images_already_included_eV": 2.22}}, {"line": "O 1s", "atom": "O6", "which_is": "O in C6H18N3O3Sn, bonded to H and O", "atoms_like_it_with_itself": 1, "bond_lengths_ang": {"H": [0.99], "O": [1.42]}, "hydrogen_bonds": ["donated to O, 1.75 Å from the H"], "height_over_the_clean_face's_outermost_heavy_atom_ang": 1.8, "doubt": "Its energy was slow to settle, probably as electrons drifted into a level that the hole pulls down. So every functional's value may include some or all of that transfer, and a measured line may be split, or lie higher. ", "binding_energy_eV": {"r²SCAN": 539.37, "HSE06": 539.5, "PBEsol": 539.3}, "shifts": [{"from": "the substrate's own line", "eV": {"r²SCAN": 1.4, "HSE06": 1.55, "PBEsol": 1.36}, "initial-state_part_in_r²SCAN_eV": 1.58, "final-state_part_in_r²SCAN_eV": -0.18}, {"from": "free O3's O bonded to O", "eV": {"r²SCAN": -2.38, "HSE06": -2.25, "PBEsol": -2.47}, "initial-state_part_in_r²SCAN_eV": -1.0, "final-state_part_in_r²SCAN_eV": -1.38}], "in_r²SCAN": {"bader_charge_without_and_with_the_hole_e": [-0.63, -0.39], "species'_gain_of_bader_electrons_with_the_hole": 0.1, "correction_for_the_hole's_images_already_included_eV": 2.2}}, {"line": "C 1s", "atom": "C7", "which_is": "C in C6H18N3O3Sn, bonded to 2 H, N and O", "atoms_like_it_with_itself": 1, "bond_lengths_ang": {"H": [1.09, 1.1], "N": [1.41], "O": [1.46]}, "height_over_the_clean_face's_outermost_heavy_atom_ang": 2.7, "binding_energy_eV": {"r²SCAN": 293.14, "HSE06": 293.29, "PBEsol": 293.03}, "shifts": [{"from": "free Sn(NMe2)4's C bonded to 3 H and N", "eV": {"r²SCAN": 2.18, "HSE06": 2.31, "PBEsol": 2.09}, "initial-state_part_in_r²SCAN_eV": 2.89, "final-state_part_in_r²SCAN_eV": -0.71}], "in_r²SCAN": {"bader_charge_without_and_with_the_hole_e": [0.86, -0.25], "species'_gain_of_bader_electrons_with_the_hole": 0.09, "correction_for_the_hole's_images_already_included_eV": 2.27}}, {"line": "O 1s", "atom": "O8", "which_is": "surface O bonded to Si, and to Sn of the species", "atoms_like_it_with_itself": 1, "bond_lengths_ang": {"Si": [1.6], "species Sn": [1.95]}, "height_over_the_clean_face's_outermost_heavy_atom_ang": -0.4, "binding_energy_eV": {"r²SCAN": 536.97, "HSE06": 536.94, "PBEsol": 536.96}, "shifts": [{"from": "the substrate's own line", "eV": {"r²SCAN": -1.01, "HSE06": -1.02, "PBEsol": -0.99}, "initial-state_part_in_r²SCAN_eV": -0.33, "final-state_part_in_r²SCAN_eV": -0.68}], "in_r²SCAN": {"bader_charge_without_and_with_the_hole_e": [-1.48, -0.84], "correction_for_the_hole's_images_already_included_eV": 2.1}}], "agreement_of_the_functionals": {"shifts_whose_sign_they_agree_on": 11, "shifts_whose_sign_they_disagree_on": 0, "their_mean_span": "0.15 eV, or 7% of the shifts' mean size"}, "clean_face's_top_atoms'_binding_energies_in_r²SCAN_eV": ["O bonded to H and Si, 0.3 Å deep: 538.52", "O bonded to 2 Si, 1.3 Å deep: 538.13", "O bonded to 2 Si, 1.9 Å deep: 538.04", "O bonded to 2 Si, 2.9 Å deep: 537.98"], "structure": {"about": "In Å, with z along the outward normal. The atoms with lines are numbered, and the rest of the species and the slab's nearest atoms follow.", "cell_ang": [[12.857, 0.0, 0.0], [-2.052, 12.692, 0.0], [0.0, 0.0, 23.0]], "atoms": ["Sn1 0.00 0.00 0.00", "O2 -1.68 -2.91 -0.55", "N3 0.38 1.98 0.39", "C4 -2.87 0.61 0.03", "O5 -2.87 -2.37 0.06", "O6 -1.24 -3.98 0.27", "C7 -2.43 -1.48 1.13", "O8 -0.10 0.03 -1.95", "C -0.29 2.58 1.55", "C 1.75 2.49 0.26", "H -1.29 2.17 1.67", "H -0.38 3.66 1.39", "H 0.27 2.42 2.48", "H 2.33 2.37 1.19", "H 2.28 1.98 -0.54", "H 1.71 3.56 0.03", "C 2.41 -0.78 1.57", "N 1.67 -1.11 0.35", "C 1.53 -2.56 0.21", "H 2.48 0.30 1.71", "H 1.96 -1.22 2.47", "H 3.43 -1.17 1.48", "H 2.52 -3.01 0.14", "H 1.00 -2.80 -0.71", "H 0.99 -3.02 1.04", "N -1.90 -0.24 0.71", "H -3.31 0.13 -0.85", "H -2.41 1.54 -0.30", "H -3.68 0.87 0.72", "H -1.72 -2.05 1.74", "H -1.59 -4.76 -0.22", "H -3.36 -1.33 1.68", "Si -0.18 -0.72 -3.36", "H -0.22 2.86 -0.89", "O -1.90 -6.00 -1.42", "H 2.91 -0.31 -1.07", "H -4.72 -2.83 -0.89", "H -2.73 3.38 -1.66", "O 3.64 0.25 -1.40", "O 3.74 -3.24 -1.89", "H -2.64 -6.61 -1.29", "O -3.64 3.14 -1.90", "O 0.42 0.30 -4.48", "O -4.18 -1.20 -2.90", "O -0.63 3.56 -1.48", "O 0.68 -2.09 -3.37", "O -1.69 -1.15 -3.75", "H 4.57 -2.79 -1.68", "O 2.37 1.69 -3.29", "Si -1.73 -5.41 -2.94", "O -2.99 1.10 -3.49", "O -0.44 -4.45 -2.88", "Si 3.71 0.87 -2.89", "O -5.51 -2.95 -1.44", "Si -3.14 -0.46 -3.89", "Si 1.19 1.72 -4.39"]}, "run_times": ["the ground state of a slab in VASP, in PBEsol and then r²SCAN and then HSE06, with its answer to a field (142 atoms): 1,909 s on 16 vCPUs (AMD EPYC).", "a core hole of a slab in VASP, in PBEsol and then r²SCAN and then HSE06, 8 runs (142 atoms): 779 to 1,283 s each on 16 vCPUs (AMD EPYC, Intel Xeon)."]}